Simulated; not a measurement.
{"material": "Ni(111) on Si₂N₂O(010) (sinoite structure)", "family": "metal films on covalent crystals", "design": {"metal": "Ni(111)", "substrate": "Si2N2O(010)"}, "interface": "Ni(111) on Si₂N₂O(010) (sinoite structure)", "metal_structure": "fcc", "model": "A clean film on a clean face, at 0 K. It is strained to a common cell with at least six of its atoms to a layer, and never to a smaller one or a multiple of that, even where the two lattices match, so it usually meets the face at many different sites. The work of adhesion is the work to part them, or twice the metal's surface energy if that is less. The contact angle follows from it by the Young–Dupré equation.", "method": "r²SCAN+rVV10 with PAW at 450 eV, in the DFT code. The learned potential PET-MAD searched for the face's reconstruction and the film's placing, and DFT relaxed the lowest that it found, with the ceramic's lower half held and the film's outer layers rigid. There is no dipole correction. Each material's crystal and surface energy, and an insulator's band edges, were calculated once beforehand, and aren't among this design's timed runs.", "check_against_measurements": {"summary": "This method failed its check. The work of adhesion was compared with published wetting, mostly read at second hand. Nearly all is of liquid drops, whose works were divided by 0.78, the median ratio of the liquids' measured tensions to the calculated surface energies. On 27 pairs, changes were 0.65 J/m² off, where 0.45 was allowed and predicting none gives 0.61, and the values were 0.7 J/m² too high on average, perhaps because the measured faces were oxidised. Changes of metal on one crystal were 0.44 off, against 0.70, and changes of crystal 0.92, against 0.36. The angle was not scored, and the height and the barrier are unchecked. Only six of the listed crystals were compared, and no film of Sb, Bi or a compound.", "properties": {}}, "warnings": ["The pair was screened for reactions by a potential with no spin, which can miss this metal's."], "work_of_adhesion_J_per_m2": 2.42, "work_to_part_J_per_m2": 2.42, "work_to_part_before_sides_relax_J_per_m2": 4.13, "work_to_part_by_PET_MAD_J_per_m2": 2.15, "given_back_as_sides_relax_J_per_m2": {"film": 0.13, "ceramic": 1.58}, "contact_angle_degrees": 91, "metal_surface_energy_J_per_m2": 2.47, "ceramic_surface_energy_mean_of_both_faces_J_per_m2": 2.42, "first_layer_above_highest_ceramic_atom_angstrom": 1.52, "first_layer_to_nearest_ceramic_atom": {"Ni–N": {"least_angstrom": 2.0, "mean_angstrom": 2.35, "film_atoms": 8, "film_atoms_near_the_least": 6, "near_means_within_angstrom": 0.35}, "Ni–Si": {"least_angstrom": 2.17, "mean_angstrom": 2.63, "film_atoms": 8, "film_atoms_near_the_least": 4, "near_means_within_angstrom": 0.35}, "Ni–O": {"least_angstrom": 2.75, "mean_angstrom": 3.22, "film_atoms": 8, "film_atoms_near_the_least": 2, "near_means_within_angstrom": 0.35}}, "in_the_top_angstrom_of_a_cell_of_the_bare_face": "2 N, 2 O and 2 Si", "area_angstrom2": 43.0, "film_principal_strains": [0.0443, -0.0117], "angle_as_laid_between_film_shortest_in_plane_bond_and_face_shortest_repeat_degrees": 0.0, "k_mesh": [5, 3, 1], "electron_barrier_with_HSE06_edges_eV": 4.06, "ceramic_HSE06_gap_on_its_mesh_eV": 6.68, "barrier_range_over_the_middle_atoms_eV": 0.25, "barrier_definition": "The bulk's HSE06 conduction edge, lined up on the electrostatic potential at the slab's middle atoms, less the slab's r²SCAN+rVV10 Fermi level. The range is the span of those atoms' line-ups. That span is between single sites of a thin, relaxed slab, and isn't the mean's error. In 173 test designs the innermost atoms alone moved the mean by at most about 0.25 eV.", "bulk_HSE06_and_r2SCAN_edges_seconds_on_16_CPUs": 11, "crystals": ["Si₂N₂O is indexed in Cmc21, with a = 8.867 Å, b = 5.481 Å, c = 4.845 Å, as DFT relaxed it. It started from the Crystallography Open Database's entry 2000185, which PET-MAD relaxed first."], "structure_relaxed_by_PET_MAD": {"cell_angstrom": [[0.0, 4.845, 0.0], [-8.867, 0.0, 0.0], [0.0, 0.0, 25.47]], "elements": ["N", "N", "Si", "Si", "O", "O", "Si", "Si", "N", "N", "N", "N", "Si", "Si", "O", "O", "Si", "Si", "N", "N", "N", "N", "Si", "Si", "O", "O", "Si", "Si", "N", "N", "Ni", "Ni", "Ni", "Ni", "Ni", "Ni", "Ni", "Ni", "Ni", "Ni", "Ni", "Ni", "Ni", "Ni", "Ni", "Ni", "Ni", "Ni", "Ni", "Ni", "Ni", "Ni", "Ni", "Ni", "Ni", "Ni", "Ni", "Ni", "Ni", "Ni", "Ni", "Ni"], "positions_angstrom": [[-6.323, 4.122, 5.5], [-2.544, 4.122, 5.5], [-5.902, 2.63, 5.893], [-2.966, 2.63, 5.892], [-4.434, 2.021, 5.568], [-0.0, 4.723, 6.425], [-7.265, 4.827, 6.689], [-1.602, 4.827, 6.689], [-6.849, 1.662, 6.904], [-2.018, 1.662, 6.904], [-1.917, 4.1, 8.267], [-6.95, 4.1, 8.267], [-1.562, 2.424, 8.415], [-7.304, 2.424, 8.415], [0.0, 2.158, 8.77], [-4.43, 4.614, 9.162], [-2.849, -0.003, 9.501], [-6.008, 0.0, 9.494], [-2.466, 1.664, 9.67], [-6.406, 1.664, 9.673], [-6.361, 4.087, 11.015], [-2.491, 4.081, 11.018], [-6.018, 2.418, 11.181], [-2.867, 2.426, 11.17], [-4.442, 2.151, 11.394], [-0.019, 5.019, 11.337], [-7.459, -0.012, 12.119], [-1.451, 0.039, 12.156], [-6.786, 1.657, 12.545], [-2.119, 1.639, 12.526], [-0.781, 4.227, 14.115], [-7.474, 3.091, 13.762], [-5.212, 4.23, 14.104], [-2.991, 3.054, 14.011], [-0.812, 6.708, 13.985], [-7.449, 5.486, 14.184], [-5.264, 6.644, 13.96], [-3.042, 5.465, 13.992], [-1.586, 5.494, 16.022], [-8.208, 4.28, 16.019], [-5.992, 5.478, 16.054], [-3.772, 4.281, 15.972], [-1.605, 7.903, 16.04], [-8.295, 6.741, 15.989], [-6.066, 7.889, 15.975], [-3.851, 6.71, 15.97], [-2.379, 6.702, 17.968], [-0.162, 5.491, 17.968], [-6.812, 6.702, 17.968], [-4.596, 5.491, 17.968], [-2.379, 4.28, 17.968], [-0.162, 3.068, 17.968], [-6.812, 4.28, 17.968], [-4.596, 3.068, 17.968], [-0.901, 4.28, 19.97], [-7.551, 3.068, 19.97], [-5.335, 4.28, 19.97], [-3.118, 3.068, 19.97], [-0.901, 6.702, 19.97], [-7.551, 5.491, 19.97], [-5.335, 6.702, 19.97], [-3.118, 5.491, 19.97]]}, "structure_relaxed_by_DFT": {"cell_angstrom": [[0.0, 4.845, 0.0], [-8.867, 0.0, 0.0], [0.0, 0.0, 25.47]], "elements": ["N", "N", "Si", "Si", "O", "O", "Si", "Si", "N", "N", "N", "N", "Si", "Si", "O", "O", "Si", "Si", "N", "N", "N", "N", "Si", "Si", "O", "O", "Si", "Si", "N", "N", "Ni", "Ni", "Ni", "Ni", "Ni", "Ni", "Ni", "Ni", "Ni", "Ni", "Ni", "Ni", "Ni", "Ni", "Ni", "Ni", "Ni", "Ni", "Ni", "Ni", "Ni", "Ni", "Ni", "Ni", "Ni", "Ni", "Ni", "Ni", "Ni", "Ni", "Ni", "Ni"], "positions_angstrom": [[-6.323, 4.122, 5.5], [-2.544, 4.122, 5.5], [-5.902, 2.63, 5.893], [-2.966, 2.63, 5.892], [-4.434, 2.021, 5.568], [-0.0, 4.723, 6.425], [-7.265, 4.827, 6.689], [-1.602, 4.827, 6.689], [-6.849, 1.662, 6.904], [-2.018, 1.662, 6.904], [-1.917, 4.1, 8.267], [-6.95, 4.1, 8.267], [-1.562, 2.424, 8.415], [-7.304, 2.424, 8.415], [0.0, 2.158, 8.77], [-4.431, 4.607, 9.145], [-2.854, -0.004, 9.498], [-6.005, 0.0, 9.492], [-2.478, 1.668, 9.658], [-6.4, 1.667, 9.666], [-6.356, 4.095, 11.016], [-2.496, 4.085, 11.015], [-6.022, 2.421, 11.179], [-2.87, 2.429, 11.162], [-4.444, 2.153, 11.396], [-0.015, 5.022, 11.313], [-7.454, 0.016, 12.111], [-1.453, 0.064, 12.142], [-6.808, 1.678, 12.528], [-2.115, 1.652, 12.505], [-0.783, 4.248, 14.128], [-7.495, 3.086, 13.838], [-5.191, 4.247, 14.092], [-2.999, 3.054, 14.05], [-0.829, 6.705, 14.026], [-7.46, 5.48, 14.193], [-5.281, 6.658, 13.992], [-3.039, 5.465, 14.021], [-1.592, 5.479, 16.06], [-8.199, 4.254, 16.04], [-5.992, 5.47, 16.086], [-3.78, 4.251, 15.993], [-1.593, 7.891, 16.078], [-8.281, 6.707, 16.041], [-6.04, 7.886, 16.016], [-3.834, 6.681, 16.01], [-2.368, 6.685, 18.022], [-0.151, 5.474, 18.022], [-6.801, 6.685, 18.022], [-4.584, 5.474, 18.022], [-2.368, 4.263, 18.022], [-0.151, 3.052, 18.022], [-6.801, 4.263, 18.022], [-4.584, 3.052, 18.022], [-0.89, 4.263, 20.023], [-7.54, 3.052, 20.023], [-5.323, 4.263, 20.023], [-3.106, 3.052, 20.023], [-0.89, 6.685, 20.023], [-7.54, 5.474, 20.023], [-5.323, 6.685, 20.023], [-3.106, 5.474, 20.023]]}, "run_times": ["search of a film's placings with PET-MAD (62 atoms): 119 s on 16 vCPUs (AMD EPYC).", "r²SCAN+rVV10 relaxation of a slab, 5 runs (30 to 62 atoms): 29 to 353 s each on 16 vCPUs (AMD EPYC, Intel Xeon).", "r²SCAN+rVV10 levels of a slab (62 atoms): 126 s on 16 vCPUs (AMD EPYC)."]}